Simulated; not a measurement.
{"step": "IrH(PF3)4* → Ir(PF3)4* + H*", "face": "IrSi(011)", "about": "Part of a network of reactions for the thermal atomic layer deposition of IrSi on itself. The slab was cut from the crystal at rev-vdW-DF2's lattice (a = 5.556, b = 3.295, c = 6.265 Å), and is 7.4 Å thick, with its lowest 50% of atoms held and Si outermost. In rev-vdW-DF2 it had the lowest surface energy, by only 1 to 3%, of 38 endings of 9 low-index faces that aren't polar, each in its smallest cell, at chemical potentials midway between those of the film's equilibria with its two neighbouring solids. In rev-vdW-DF2's tests of this slab with Cl, CO and an adatom, a finer k-mesh than the energies' moved an energy of adsorption by up to 0.03 eV (1.6%), and more held layers by 0.07 eV (4.1%), where the percentages are of those energies' mean size.", "method": "Plane-wave PAW DFT in our DFT code. rev-vdW-DF2 made the structures and vibrations, from starts that learned potentials proposed, and r²SCAN+rVV10, optB88-vdW and RPBE are single points on those structures. optB88-vdW is close kin to rev-vdW-DF2, so their agreement shows little, and RPBE has no dispersion, so it binds large fragments too weakly. A star marks what is adsorbed. Each fragment is alone in its cell on a clean face, where a film that grows is crowded and rough. Energies are electronic, with no zero-point energy unless they say so. The slab is Ir48Si48, with its lowest 48 atoms held, in a cell of 1.57 nm² by 27.5 Å, with a dipole correction. Its k-mesh is 2×2 shifted for structures and 2×2 shifted for energies, which are extrapolated from a Gaussian smearing of 0.2 eV. Each energy had a search for lower electronic states. rev-vdW-DF2's also tested for a magnet, and the other methods have spin only where it found one. Wavenumbers are with the slab held still, so by the reduced mass the stretch of a bond to one of its atoms is too low, by up to about half where that atom is much the lighter. Reactants and products are each at their lowest found, and apart, from runs that aren't among those timed here. For a metal complex that any cycle doses, a whole silane, H2, O2, O3 and N2O, that is only among the forms in which it lands from the gas. Free molecules and solids were relaxed in rev-vdW-DF2 too, in cells and meshes of their own, and each method has one cutoff for them and the slab. Atoms count as bonded within 1.22 times the sum of their covalent radii plus 0.1 Å, and hollows of different stacking aren't told apart.", "search": "The learned potential PET-MAD began 18 scans and 40 guesses with the bonds half made, and refined the lowest, which it also tried at 24 other places. Another learned potential climbed from 32 copies of the lowest tops. DFT tried 2 of the lowest paths, and a lower one may exist. Moves between sites and conformers are taken to be faster than the step. One calculator jumped between all these structures, which is the likely cause of any warning on its trajectory's energy.", "known_errors": ["Against 15 barriers of small molecules on Ru, Rh, Ir and NiAl, derived from measurements (three are those of functionals that match molecular beams, one of them RPBE), the mean absolute error was 0.41 eV (46% of the mean size) in rev-vdW-DF2, 0.50 (55%) in r²SCAN+rVV10, 0.35 (39%) in optB88-vdW and 0.16 (18%) in RPBE. On average rev-vdW-DF2 put the 7 from the gas 0.56 eV (77%) too low, the 5 splittings on the surface 0.29 eV (31%) too low and the 3 recombinations 0.28 eV (22%) too high. In rev-vdW-DF2, 29 differences between them of over 0.2 eV (0.87 on average) were 58% off, and 86% had the right sign. So rev-vdW-DF2 missed our pass mark (0.2 eV and 25%, with differences under 50% off and 85% right in sign). RPBE met it. Trends between faces are barely tested. No measured case had a halogen, a precursor or a large ligand, or was on Mo or a silicide.", "In all 26 whole reactions that were checked against tabulated enthalpies (of metal halides, carbonyls and RuO₄), all four methods put the way from the gaseous precursor to the film too far uphill, by a mean 1.6 to 1.9 eV a molecule (47% to 57% of the mean size). Their spread doesn't show this error, and how it's shared among the steps is unknown.", "A random 162 steps were searched again on PET-MAD alone, about three times as hard and from another seed. In rev-vdW-DF2 its top was over 0.1 eV lower (about 14% of a typical barrier) in 24, and that much higher in 11. Only 10 of the lower ones were converged saddles that lead to the products, and those were at most 0.5 eV lower.", "As a test of the program alone, VASP made r²SCAN+rVV10 single points on the same structures for 1099 steps of smaller fragments without spin. Its barriers differed from our DFT code's by a mean 0.004 eV (0.6% of their mean size), and by at most 0.03."], "outcome": "The top is a saddle that was converged on DFT's forces, with a negative curvature along its mode. DFT relaxations from its two sides gave the structures before and after it. Those could stop at 0.05 eV/Å, so either may be a shelf and no true minimum.", "top_above_the_reactants_eV": {"rev-vdW-DF2": 0.25, "r²SCAN+rVV10": 0.21, "optB88-vdW": 0.31, "RPBE": 0.53, "range": "0.32 eV, 98% of their mean size (0.10 eV without RPBE)"}, "top_above_the_free_molecule_eV": {"rev-vdW-DF2": -0.69, "r²SCAN+rVV10": -1.04, "optB88-vdW": -0.86, "RPBE": 1.23, "range": "2.27 eV, 238% of their mean size (0.35 eV without RPBE)", "signs": "differ, but only by RPBE's"}, "reaction_energy_eV": {"rev-vdW-DF2": -0.49, "r²SCAN+rVV10": -0.73, "optB88-vdW": -0.31, "RPBE": 0.19, "range": "0.92 eV, 214% of their mean size (0.42 eV without RPBE)", "signs": "differ, but only by RPBE's"}, "rates": {"about": "By transition-state theory, at kT/h over the highest in free energy of the top and the two sides, with no tunnelling, diffusion or count of equivalent paths. Where two fragments meet, a constant is per site, and is to be multiplied by both coverages. The adsorbate's atoms vibrate harmonically on a rigid slab, with imaginary modes and those under 50 cm⁻¹ raised to that, which understates the entropy of what is loosely bound.", "°C": [200, 300, 400], "forward": {"rev-vdW-DF2_zero_point_change_to_the_top_eV": -0.07, "rev-vdW-DF2_prefactor_over_the_top_at_300_°C_per_s": "3.7e+12", "log10_rate_constant_per_s": {"rev-vdW-DF2": [10.6, 11.0, 11.3], "r²SCAN+rVV10": [11.0, 11.4, 11.6], "optB88-vdW": [9.9, 10.4, 10.8], "RPBE": [7.7, 8.6, 9.2], "range": [3.3, 2.8, 2.4], "range_without_RPBE": [1.1, 1.0, 0.8]}}, "backward": {"rev-vdW-DF2_zero_point_change_to_the_top_eV": -0.04, "rev-vdW-DF2_prefactor_over_the_top_at_300_°C_per_s": "1.1e+13", "log10_rate_constant_per_s": {"rev-vdW-DF2": [5.5, 6.8, 7.8], "r²SCAN+rVV10": [3.4, 5.1, 6.3], "optB88-vdW": [6.8, 7.9, 8.7], "RPBE": [9.8, 10.4, 10.8], "range": [6.4, 5.3, 4.5], "range_without_RPBE": [3.4, 2.8, 2.4]}}, "from_the_gas": {"about": "Of an ideal gas that is trapped at every collision, and then either leaves or takes this step, on 15 sites a nm².", "collisions_per_site_and_s_at_10_Pa": [3500.0, 3100.0, 2900.0], "log10_chance_per_collision": {"rev-vdW-DF2": [-0.1, -0.5, -1.2], "r²SCAN+rVV10": [0.0, 0.0, 0.0], "optB88-vdW": [0.0, 0.0, -0.2], "RPBE": [-19.6, -17.2, -15.5], "range": [19.6, 17.2, 15.5], "range_without_RPBE": [0.1, 0.5, 1.2]}}}, "in_rev-vdW-DF2": {"apart": {"IrH(PF3)4*": "Ir to 1 Si; P to 1 Si", "Ir(PF3)4*": "Ir to 1 Ir and 2 Si; P to 1 Ir", "H*": "H to 1 Ir"}, "along_the_path": {"before": {"eV_against_the_top_on_the_structures_mesh": -0.25, "parting_Ir1–H18_Å": 1.63, "bonded": "Ir to 1 Si; P to 1 Si"}, "top": {"eV_against_the_top_on_the_structures_mesh": 0.0, "parting_Ir1–H18_Å": 2.33, "bonded": "Ir to 1 Ir and 1 Si; P to 1 Si; H to 1 Ir"}, "after": {"eV_against_the_top_on_the_structures_mesh": -0.03, "parting_Ir1–H18_Å": 2.81, "bonded": "Ir to 1 Ir and 1 Si; P to 1 Si; H to 1 Ir"}}, "at_the_top": {"bonds_to_the_slab_Å": {"Ir1–Si(s)": [2.52], "Ir1–Ir(s)": [3.02], "P11–Si(s)": [2.26], "H18–Ir(s)": [1.66]}, "own_bonds_Å": {"Ir1–P3": 2.21, "F2–P3": 1.57, "P3–F4": 1.56, "P3–F5": 1.58, "Ir1–P7": 2.28, "F6–P7": 1.57, "P7–F8": 1.57, "P7–F9": 1.57, "Ir1–P11": 2.43, "F10–P11": 1.75, "P11–F12": 1.71, "P11–F13": 1.6, "Ir1–P15": 2.32, "F14–P15": 1.57, "P15–F16": 1.56, "P15–F17": 1.58}, "bader_charge_e": -0.85, "bader_charges_e": {"Ir1": -0.26, "F2": -0.79, "P3": 2.54, "F4": -0.78, "F5": -0.79, "F6": -0.81, "P7": 2.47, "F8": -0.81, "F9": -0.78, "F10": -0.78, "P11": 1.49, "F12": -0.8, "F13": -0.78, "F14": -0.79, "P15": 2.5, "F16": -0.78, "F17": -0.79}, "work_function_eV": {"clean": 4.95, "with_it": 5.2}, "d_band_centre_of_the_bonded_atoms_when_clean_eV": -2.14, "largest_move_of_a_slab_atom_Å": 0.26, "wavenumbers_cm-1": "282i 27 27 36 44 45 53 70 71 79 93 101 109 112 119 146 163 173 181 184 193 197 207 208 221 230 245 264 334 343 351 359 368 369 382 399 456 465 476 481 493 514 573 795 798 810 823 832 852 857 862 868 888 1852", "structure_Å": "Ir1 0.00 0.00 2.44; F2 3.29 -0.09 2.85; P3 1.90 0.08 3.56; F4 2.12 -0.93 4.74; F5 2.23 1.42 4.32; F6 0.64 3.33 2.34; P7 -0.36 2.22 2.81; F8 -1.73 2.91 2.45; F9 -0.34 2.58 4.34; F10 -1.39 -2.74 2.62; P11 0.30 -2.41 2.31; F12 2.00 -2.38 2.10; F13 0.57 -3.23 3.65; F14 -3.24 -0.96 3.13; P15 -1.86 -0.50 3.73; F16 -1.74 -1.47 4.96; F17 -2.42 0.76 4.51; H18 -1.78 -0.41 0.99; Ir(s) -0.88 -0.64 -0.38; Si(s) 1.16 0.46 0.25; Si(s) -0.12 -2.92 0.14"}}, "notes": ["In RPBE the reactant lies above the free molecule at this structure, so that method's rates here mean little."], "run_times": ["a search for a fragment's poses with the learned potential PET-MAD (114 atoms): 1,962 s on 16 vCPUs (AMD EPYC).", "a search for a step's saddles with the learned potential PET-MAD (114 atoms): 1,170 s on 16 vCPUs (Intel Xeon).", "rev-vdW-DF2 search for a saddle and its ends in our DFT code, with the learned potential PET-MAD choosing the steps (114 atoms): 2,190 s on 16 vCPUs (Intel Xeon).", "rev-vdW-DF2 relaxation of a slab in our DFT code (96 atoms): 55 s on 16 vCPUs (AMD EPYC).", "rev-vdW-DF2 single point on a slab in our DFT code, with a search for lower electronic states, 3 runs (96 to 114 atoms): 26 to 574 s each on 16 vCPUs (AMD EPYC, Intel Xeon).", "r²SCAN+rVV10 single point on a slab in our DFT code, with a search for lower electronic states, 2 runs (96 to 114 atoms): 161 to 190 s each on 16 vCPUs (AMD EPYC).", "optB88-vdW single point on a slab in our DFT code, with a search for lower electronic states, 2 runs (96 to 114 atoms): 31 to 56 s each on 16 vCPUs (AMD EPYC).", "RPBE single point on a slab in our DFT code, with a search for lower electronic states, 2 runs (96 to 114 atoms): 26 to 56 s each on 16 vCPUs (AMD EPYC).", "searches for saddles and their ends with a learned potential, and not DFT (114 atoms): 23 s on one shared H100.", "rev-vdW-DF2 force constants of an adsorbate by finite differences in our DFT code, 3 runs (114 atoms): 1,155 to 2,687 s each on 16 vCPUs (Intel Xeon)."]}